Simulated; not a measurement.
{"material": "amorphous Si₈₈Li₁₂ oxide", "family": "silicate glasses and oxynitrides", "design": {"base": "Si", "second": "Li", "second_percent": 12, "third": null, "third_percent": 0, "fourth": null, "fourth_percent": 0, "nitrogen": 0}, "nominal_atomic_percent": {"Li": 4.26, "O": 64.54, "Si": 31.21}, "method": "One cell of this glass, which learned potentials quenched from the melt and DFT then relaxed. One cell's values scatter about the glass's. Springs kept the hot anions from pairing. So fast a quench leaves more disorder than a real glass has, and the composition may really crystallise or unmix. VASP then calculated the cells in r²SCAN+rVV10 at one k-point, without spin. A cell counts as relaxed if no force is over 0.15 eV/Å. A learned potential proposes how the ions follow a strain or a field, and directions in which it slides are pinned. That can leave one cell's modulus a fifth too high. The moduli are Voigt's averages, an upper bound. Neighbours are counted within 1.32 times the cation's usual distance to its three nearest anions, and their means are over the cations. The mean bond length averages each kind of bond's median. The formation energy is from the elements' crystals and molecules, whose runs had their own cutoff and k-meshes, with no correction. The electrons' responses are plain r²SCAN's. The spectrum is of independent electrons on a finer mesh, with the empty bands raised by HSE06's shift. Tauc's line is fitted where α is 30,000 to 200,000 per cm, and no gap is given where it ends well below the cells' lowest transitions. The index is at 633 nm, from ε∞ in a finite field, with that spectrum's dispersion.", "check_against_measurements": {"summary": "Against measurements on dense films and bulk glasses of oxides and oxynitrides, this method's mean error, and its root-mean-square error in a change, were: density 1% low and 5% (45 cases); Young's modulus 18% low and 21% (29 cases); index 1% high and 3% (34 cases); dielectric constant κ 3% low and 37% (76 cases); Tauc gap 13% low and 23% (31 cases, and 1 with no value). Over amorphous materials of all sorts, they were 1% high and 2% for 50 bond lengths, and 1% high and 13% for 53 coordination numbers. No formation energy or thermal conductivity was compared.", "properties": {"density": {"bar": "met", "least_change_taken_as_resolved": "12%"}, "Young's modulus": {"bar": "missed, with an error in a change of 21% (23% among films), against a bar of 11% and 64% for predicting no change", "least_change_taken_as_resolved": "26%"}, "refractive index": {"bar": "missed, with an error in a change of 4.1% among films, against a bar of 3.5% and 19% for predicting no change", "least_change_taken_as_resolved": "7%"}, "dielectric constant κ": {"bar": "missed, with an error in a change of 37% (45% among films), against a bar of 15% and 90% for predicting no change", "least_change_taken_as_resolved": "57%"}, "Tauc gap": {"bar": "missed, with an error in a change of 23%, against a bar of 9% and 39% for predicting no change", "least_change_taken_as_resolved": "26%"}, "mean bond length": {"bar": "missed, with an error in a change of 2.7% among films, against a bar of 2% and 22% for predicting no change", "least_change_taken_as_resolved": "4%"}, "mean coordination number": {"bar": "missed, with an error in a change of 13% (15% among films), against a bar of 10% and 69% for predicting no change", "least_change_taken_as_resolved": "17%"}}}, "atoms_in_the_cell": {"Li": 4, "O": 64, "Si": 31}, "density_g_per_cm3": 2.34, "youngs_modulus_gpa": 77.052, "mean_coordination": 3.943, "mean_bond_length_angstrom": 1.661, "formation_energy_ev_per_atom": -2.94, "static_dielectric_constant": 4.524, "refractive_index": 1.497, "tauc_gap_ev": 7.308, "bulk_modulus_gpa": 41.84, "shear_modulus_gpa": 32.291, "electronic_dielectric_constant": 2.214, "hse06_gap_between_levels_at_gamma_ev": 4.529, "failures": [], "structure_from_the_learned_potential": {"cubic_cell_side_angstrom": 11.064, "positions_angstrom": {"Li": [[1.11, 4.115, 2.301], [3.975, 5.638, 8.52], [2.052, 1.803, 1.097], [10.576, 4.914, 10.941]], "O": [[0.631, 2.351, 2.043], [3.906, 6.387, 4.827], [7.865, 4.468, 9.17], [4.373, 1.94, 6.088], [5.423, 4.411, 4.173], [8.518, 9.866, 11.001], [9.152, 4.073, 6.907], [4.685, 0.232, 4.237], [10.744, 0.799, 3.974], [2.269, 7.158, 2.793], [6.745, 0.054, 1.557], [10.183, 0.215, 1.503], [10.469, 7.388, 3.862], [9.101, 2.348, 2.643], [3.86, 2.507, 3.444], [2.88, 2.844, 10.639], [1.249, 4.745, 0.494], [5.882, 5.682, 8.183], [8.691, 1.446, 6.836], [7.871, 10.077, 6.093], [0.424, 2.928, 5.295], [5.842, 3.795, 10.245], [2.687, 3.795, 6.373], [6.445, 6.308, 5.634], [0.336, 0.579, 6.5], [6.753, 3.142, 7.38], [2.759, 1.82, 8.208], [6.324, 5.918, 0.686], [7.858, 3.008, 4.906], [10.155, 8.592, 1.539], [1.914, 4.791, 9.008], [5.975, 9.871, 10.325], [0.994, 7.164, 8.46], [7.725, 0.571, 4.085], [1.675, 4.992, 4.258], [6.659, 8.46, 1.227], [4.217, 9.158, 5.717], [2.214, 1.049, 4.783], [0.596, 5.194, 6.717], [8.335, 6.829, 2.35], [6.057, 8.131, 7.428], [2.347, 0.406, 10.56], [7.062, 0.162, 8.383], [10.325, 5.314, 8.958], [4.54, 3.723, 8.188], [10.717, 9.135, 5.881], [1.215, 9.356, 3.727], [1.566, 7.376, 5.329], [0.14, 9.944, 10.635], [3.814, 5.351, 10.647], [8.754, 9.241, 3.646], [6.493, 2.547, 2.745], [4.806, 1.1, 9.696], [3.861, 9.117, 3.13], [4.688, 4.071, 1.606], [5.808, 6.759, 3.082], [2.442, 8.849, 9.957], [8.287, 6.509, 7.54], [1.274, 9.663, 7.832], [3.42, 7.87, 7.802], [9.652, 10.361, 7.946], [6.308, 9.301, 4.178], [4.635, 10.212, 8.071], [2.105, 9.561, 1.312]], "Si": [[8.089, 2.901, 6.492], [6.237, 4.078, 8.654], [7.679, 10.099, 4.475], [11.009, 10.196, 7.074], [3.245, 1.517, 9.725], [7.798, 2.078, 3.562], [0.72, 5.603, 8.263], [5.156, 3.368, 2.977], [6.703, 6.673, 7.189], [6.968, 9.939, 0.577], [2.403, 6.472, 4.27], [9.369, 8.0, 2.824], [0.405, 8.344, 4.719], [4.776, 9.709, 4.299], [8.28, 11.033, 7.34], [9.955, 9.95, 0.635], [2.429, 4.447, 10.555], [2.352, 8.811, 2.698], [6.783, 7.006, 1.815], [5.669, 10.883, 9.141], [5.432, 5.986, 4.427], [5.234, 4.795, 0.266], [4.623, 8.845, 7.233], [1.313, 4.2, 5.664], [3.644, 2.813, 7.236], [8.893, 5.096, 8.135], [10.461, 1.459, 2.493], [3.762, 1.446, 4.67], [0.658, 1.321, 5.12], [2.023, 8.394, 8.474], [1.735, 9.97, 10.869]]}}, "structure_relaxed_by_dft": {"cubic_cell_side_angstrom": 11.09, "positions_angstrom": {"Li": [[1.125, 4.163, 2.306], [3.978, 5.669, 8.51], [1.798, 1.838, 0.893], [10.591, 4.926, 10.931]], "O": [[0.546, 2.424, 2.037], [3.934, 6.407, 4.809], [7.872, 4.494, 9.156], [4.38, 1.912, 6.133], [5.511, 4.475, 4.083], [8.574, 9.914, 10.996], [9.167, 4.057, 6.909], [4.695, 0.265, 4.22], [10.774, 0.813, 3.972], [2.284, 7.185, 2.783], [7.022, 10.926, 1.857], [10.273, 0.222, 1.485], [10.504, 7.395, 3.877], [9.044, 2.27, 2.642], [3.836, 2.593, 3.544], [2.83, 2.856, 10.624], [1.255, 4.779, 0.472], [5.888, 5.692, 8.153], [8.683, 1.433, 6.857], [7.895, 10.043, 6.145], [0.45, 2.936, 5.294], [5.869, 3.785, 10.237], [2.715, 3.812, 6.359], [6.467, 6.345, 5.613], [0.326, 0.581, 6.503], [6.756, 3.144, 7.376], [2.723, 1.844, 8.203], [6.354, 5.842, 0.73], [7.864, 3.01, 4.9], [10.149, 8.632, 1.571], [1.932, 4.84, 9.006], [5.999, 10.119, 10.518], [0.971, 7.195, 8.45], [7.739, 0.569, 4.258], [1.696, 5.019, 4.25], [6.725, 8.385, 1.051], [4.214, 9.283, 5.792], [2.221, 1.032, 4.805], [0.614, 5.211, 6.706], [8.351, 6.845, 2.373], [6.062, 8.146, 7.437], [2.344, 0.394, 10.541], [7.07, 0.135, 8.409], [10.349, 5.316, 8.938], [4.543, 3.731, 8.201], [10.766, 9.15, 5.907], [1.198, 9.376, 3.715], [1.596, 7.408, 5.327], [0.164, 9.932, 10.675], [3.842, 5.338, 10.666], [8.768, 9.225, 3.718], [6.429, 2.435, 2.793], [4.797, 1.169, 9.665], [3.852, 9.146, 3.2], [4.693, 3.986, 1.571], [5.819, 6.855, 3.058], [2.446, 8.834, 9.98], [8.306, 6.517, 7.518], [1.284, 9.704, 7.862], [3.415, 7.884, 7.806], [9.686, 10.397, 7.974], [6.296, 9.31, 4.251], [4.648, 10.181, 8.223], [2.154, 9.599, 1.312]], "Si": [[8.094, 2.891, 6.489], [6.246, 4.091, 8.642], [7.681, 10.095, 4.518], [11.039, 10.226, 7.094], [3.225, 1.532, 9.714], [7.764, 2.017, 3.593], [0.72, 5.628, 8.252], [5.151, 3.36, 2.984], [6.719, 6.694, 7.174], [7.07, 9.95, 0.662], [2.426, 6.5, 4.264], [9.384, 8.013, 2.86], [0.412, 8.362, 4.73], [4.776, 9.766, 4.347], [8.295, 11.037, 7.364], [9.996, 9.975, 0.64], [2.434, 4.475, 10.554], [2.361, 8.842, 2.705], [6.812, 6.999, 1.788], [5.689, 10.955, 9.214], [5.467, 6.041, 4.39], [5.254, 4.751, 0.259], [4.631, 8.878, 7.287], [1.336, 4.216, 5.652], [3.646, 2.824, 7.247], [8.912, 5.105, 8.119], [10.451, 1.467, 2.499], [3.764, 1.459, 4.7], [0.664, 1.325, 5.125], [2.019, 8.413, 8.483], [1.762, 9.973, 10.889]]}}, "run_times": ["melt and quench on the learned potential PET-MAD-S 1.6 (with VASP's single points, to correct its pressure), 6 runs (99 to 102 atoms): 6,516 to 7,664 s each on 4 vCPUs (AMD EPYC, Intel Xeon).", "r²SCAN+rVV10 relaxation in VASP, 6 runs (99 to 102 atoms): 218 to 592 s each on 16 vCPUs (AMD EPYC, Intel Xeon).", "r²SCAN response to a field in VASP, 4 runs (99 atoms): 587 to 1,632 s each on 16 vCPUs (AMD EPYC, Intel Xeon).", "r²SCAN response to a field in VASP (again, by damped steps, as the Born charges had missed their sum rule), 3 runs (99 atoms): 916 to 1,562 s each on 16 vCPUs (AMD EPYC, Intel Xeon).", "r²SCAN+rVV10 force constants in VASP, 4 runs (99 atoms): 451 to 1,027 s each on 16 vCPUs (AMD EPYC, Intel Xeon).", "r²SCAN+rVV10 elastic constants in VASP, 6 runs (99 to 102 atoms): 523 to 1,128 s each on 16 vCPUs (AMD EPYC, Intel Xeon).", "HSE06 levels in VASP, 4 runs (99 atoms): 113 to 153 s each on 16 vCPUs (AMD EPYC, Intel Xeon).", "r²SCAN optical spectrum in VASP, 4 runs (99 atoms): 320 to 1,031 s each on 16 vCPUs (AMD EPYC, Intel Xeon)."]}